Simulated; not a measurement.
{"formula": "BiF3", "space_group": "Pnma", "property": "elastic stiffness", "method": {"name": "r²SCAN, from the stresses under strains of about 1% with the atoms relaxed, at 0 K", "program": "dft", "known_error": "In our tests of r²SCAN on semiconductors and insulators without moments, the bulk modulus was typically 6% from the measured one (167 crystals), and the shear modulus 4%, mostly too high (57)."}, "notes": ["The constants are the independent ones, in Voigt's notation, with x along a and y in the plane of a and b.", "The first three moduli are a polycrystal's, as Hill's means of Reuss's and Voigt's bounds, and they give the sound speeds and the Debye temperature. The hydrostatic bulk modulus is a single crystal's, in the limit of zero pressure. The minimum conductivity is Cahill's estimate of what vibrations alone would carry in the same solid fully disordered, at high temperature, and isn't the crystal's.", "An elastically stable crystal can still have unstable vibrations.", "The values leave out spin–orbit coupling.", "The remaining notes are on the crystal's structure and ground state.", "A crystal with this formula and space group has been made, but this one began from another, predicted structure, and needn't have the same arrangement of atoms.", "Without spin–orbit coupling, the gap in r²SCAN of a compound of Pb, Bi or Po can be far wider than the real one, as it is in PbTe and Bi₂Te₃.", "With spin–orbit coupling a gap in r²SCAN is usually too narrow, so it needn't be nearer the real one than the gap without."], "structure": {"cell": {"a": 7.277, "b": 4.09, "c": 7.132}, "sites": [["Bi", "4c", 0.2239, 0.25, 0.1049], ["F", "4c", 0.0589, 0.25, 0.3695], ["F", "4c", 0.2084, 0.25, 0.7607], ["F", "4c", 0.4058, 0.25, 0.4685]], "relaxed_in": "r²SCAN", "starting_structure": "a calculated one from the Open Quantum Materials Database"}, "values": {"bulk_modulus_GPa": 66.7, "shear_modulus_GPa": 37.9, "young_modulus_GPa": 95.5, "poisson_ratio": 0.26, "elastically_stable": true, "elastic_constants_GPa": {"C11": 147, "C12": 31.8, "C13": 19.4, "C22": 166, "C23": 45.5, "C33": 107, "C44": 27.3, "C55": 35.9, "C66": 28.1}, "density_g_per_cm3": 8.32, "hydrostatic_bulk_modulus_GPa": 65.1, "bulk_modulus_bounds_GPa": [65.1, 68.2], "shear_modulus_bounds_GPa": [35.9, 39.9], "universal_anisotropy_index": 0.61, "bulk_over_shear_modulus": 1.76, "young_moduli_along_x_y_z_GPa": [140, 143, 93.8], "linear_compressibilities_along_x_y_z_per_TPa": [5.19, 3.08, 7.1], "longitudinal_sound_speed_km_per_s": 3.75, "transverse_sound_speed_km_per_s": 2.13, "mean_sound_speed_km_per_s": 2.37, "debye_temperature_K": 298, "minimum_lattice_thermal_conductivity_W_per_m_K": 0.8}, "measured": ["Measured on BiF3 (phase not stated): density 8.25 g/cm³ (293 K).", "Measured on BiF3 (cubic, Fm-3m): density 8.3 g/cm³ (298 K)."], "ground_state": {"method": "r²SCAN", "program": "dft", "energy_above_hull_meV_per_atom": 21, "magnetic_order": "none"}, "notes_on_the_results": {"notes": ["The remaining notes are on the crystal's structure and ground state.", "The crystal lies 21 meV per atom above another structure of this formula, in space group Pnma too but with its atoms arranged differently."]}, "run_times": {"this_property": ["r²SCAN relaxation in a fixed cell for the elastic constants, 7 runs (16 atoms, 90 k-points): from 5 s (3 steps) to 30 s (6 steps) on 16 vCPUs, summing to 2.3 min."]}}